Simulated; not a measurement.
{"formula": "La4FeSb2S10", "space_group": "Pbcm", "property": "relaxed structure and ground state", "method": {"name": "BLYP", "program": "dft", "in_general": "The crystal is relaxed with density functional theory in a plane-wave PAW code, using BLYP, a GGA functional, with spin. DFT starts from a learned potential's guess (PET-MAD or PET-OMat) where that lies near the starting structure, and from the starting structure too where the guess goes far. A few collinear magnetic orders are tried wherever a moment survives, and the relaxation keeps the starting symmetry unless such an order lowers it. All this is at 0 K, for perfectly ordered crystals, without zero-point energy, spin–orbit coupling, a Hubbard U or long-range dispersion forces.", "caveats": ["The ground state's runs didn't search the filling of the open d or f shell, so a state of lower energy, perhaps with a gap, may have been missed."]}, "values": {"volume_Å3_per_atom": 24.48, "density_g_per_cm3": 4.69, "formation_energy_eV_per_atom": -1.401, "band_gap_eV": 0.06, "least_direct_gap_eV": 0.06, "magnetic_order": "ferromagnetic", "net_spin_moment_μB_per_formula_unit": 4.0, "largest_atomic_spin_moment_μB": 3.07}, "structure": {"cell": {"a": 15.559, "b": 7.913, "c": 13.52}, "sites": [["La", "4c", 0.1228, 0.25, 0], ["La", "4c", 0.6269, 0.25, 0], ["La", "4d", 0.194, 0.6127, 0.25], ["La", "4d", 0.4405, 0.3806, 0.25], ["Fe", "4c", 0.3774, 0.25, 0], ["Sb", "4d", 0.0351, 0.9561, 0.25], ["Sb", "4d", 0.2827, 0.0405, 0.25], ["S", "4d", 0.1257, 0.2307, 0.25], ["S", "4d", 0.3738, 0.7609, 0.25], ["S", "8e", 0.0473, 0.5698, 0.105], ["S", "8e", 0.2088, 0.5943, 0.6049], ["S", "8e", 0.2943, 0.0789, 0.6012], ["S", "8e", 0.4649, 0.0973, 0.1048]], "relaxed_in": "BLYP", "starting_structure": "a measured one from the Crystallography Open Database", "before_relaxation": {"space_group": "Pbcm", "cell": {"a": 15.066, "b": 7.59, "c": 13.341}, "sites": [["La", "4c", 0.1226, 0.25, 0], ["La", "4c", 0.627, 0.25, 0], ["La", "4d", 0.1897, 0.6206, 0.25], ["La", "4d", 0.4372, 0.377, 0.25], ["Fe", "4c", 0.3756, 0.25, 0], ["Sb", "4d", 0.0354, 0.9549, 0.25], ["Sb", "4d", 0.2842, 0.0488, 0.25], ["S", "4d", 0.125, 0.2397, 0.25], ["S", "4d", 0.3734, 0.7597, 0.25], ["S", "8e", 0.0436, 0.5775, 0.1047], ["S", "8e", 0.2082, 0.5843, 0.6052], ["S", "8e", 0.2897, 0.0763, 0.6024], ["S", "8e", 0.4647, 0.0863, 0.1049]]}}, "measured": ["Measured at an unlisted temperature: a = 15.066 Å, b = 7.590 Å and c = 13.341 Å (Zhao et al., Inorganic Chemistry, 2009; COD 4303798). The relaxed volume is 9.1% larger. In the measured cell, the relaxed fractional coordinates put every atom within 0.09 Å of its measured place. One La atom's nearest Sb in the measured crystal lies at 3.39 Å, and in the relaxed one those two lie 3.64 Å apart. Either the calculation or the measurement may be at fault, since published coordinates are often much less sure than the cell."], "notes_on_the_results": {"notes": ["Relaxed La₄FeSb₂S₁₀: space group Pbcm, 68 atoms in the primitive cell, 24.48 Å³ per atom, 4.69 g/cm³", "Neighbours: La1 has 10 S at 3.13 to 3.38 Å. La2 has 10 S at 3.13 to 3.41 Å. La3 has 8 S at 2.96 to 3.20 Å and 3 Sb (1 at 3.66, 1 at 3.67 and 1 at 3.77 Å). La4 has 8 S at 2.99 to 3.18 Å and 1 Sb at 3.64 Å. Fe has 4 S (2 at 2.31 and 2 at 2.32 Å) [FeS₄ tetrahedron, angles 106 to 113°]. Sb1 has 6 S (3 at 2.51 to 2.59 and 3 at 3.07 to 3.36 Å) and 2 La at 3.67 and 3.77 Å [2 more S at 3.64 Å]. Sb2 has 4 S (2 at 2.51, 1 at 2.63 and 1 at 2.87 Å) and 2 La at 3.64 and 3.66 Å [SbS₄, all to one side, with angles of 80, 84, 103 and 154°]. S1 has 3 Sb (1 at 2.59, 1 at 2.87 and 1 at 3.07 Å) and 3 La (1 at 3.20 and 2 at 3.38 Å). S2 has 1 Sb at 2.63 Å and 5 La at 3.03 to 3.38 Å. S3 and S4 have 1 Sb at 2.51 Å and 3 La at 3.03 to 3.35 Å. S5 and S6 have 1 Fe at 2.31 to 2.32 Å and 4 La at 2.96 to 3.41 Å. The shortest La–Fe distance is 3.67 Å and Sb–Sb 3.91 Å.", "Formation energy: −1.401 eV per atom, from double hcp La (space group P6_3/mmc), ferromagnetic bcc Fe (space group Im-3m), rhombohedral Sb (space group R-3m) and orthorhombic S₈ (space group Fddd).", "Magnetism: undecided, since the lowest states are too close to rank with confidence. One has opposed spins and no net moment, and the results here are for another, which is ferromagnetic, with a net moment of 4.00 μB per formula unit (μ₀M = 0.112 T). The moments within atomic spheres, whose radii are about 0.4 of each atom's shortest bond and so grow with it, are Fe 3.07, S5 0.08, S6 0.09 μB.", "This is the lowest state found from 16 collinear starts. On the structure relaxed from parallel spins, rougher runs with fewer k-points give the states these energies in meV per Fe, by the share of Fe–Fe pairs that are opposed: all at 5.50 Å, none at 6.76 Å and none at 12.39 Å, −0.1; parallel, 0; all at 5.50 Å, none at 6.76 Å and all at 12.39 Å, 0.0; none at 5.50 Å, none at 6.76 Å and all at 12.39 Å, +0.2. The differences below zero are too small for those runs to tell, and weren't followed up. The list leaves out further states, from +0.7 up.", "Band gap (BLYP): 0.06 eV, direct, at a point near k = (0, 0.33, 0). Both edges belong to the minority spin. The conduction bands are as low at the zone-boundary point k = (0, 0.5, 0), to within 0.01 eV. Here k is in the reciprocal axes of the conventional cell."]}, "run_times": {"this_calculation": ["The learned potential PET-OMat, first guess at the structure, which DFT may not use (68 atoms): 11 s on 4 vCPUs (AMD EPYC).", "BLYP single point, 20 runs: from 19 s (68 atoms, 24 k-points, light settings) to 9.0 min (136 atoms, 12 k-points, spin-polarised, light settings) on 16 vCPUs, summing to 49 min.", "BLYP relaxation (68 atoms, 45 k-points, spin-polarised, 10 steps): 5.0 min on 16 vCPUs (AMD EPYC).", "BLYP single point with band energies, 2 runs (68 atoms, 60 k-points, spin-polarised): 8.6 min (bands at 19 k-points) and 13 min (bands at 57 k-points) on 16 vCPUs (Intel Xeon).", "Together these used 20 vCPU-hours."]}}